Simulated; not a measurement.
{"formula": "Ca2Ni3CuSb4", "space_group": "P-4m2", "property": "relaxed structure and formation energy", "method": {"name": "r²SCAN", "program": "dft", "known_error": "On compounds other than oxides and halides in our tests, it missed measured formation enthalpies by 0.06 eV per atom and volumes by 1.6% on average. Its competing phases and elements may have used any of our builds. Put on one zero, their energies agreed within 0.13 meV per atom in nine of ten, but about one magnetic run in fifty ended in another state."}, "notes": ["A learned potential took the relaxation's first steps, and DFT finished it. No distortion of lower symmetry was looked for, except any that an order of spins or orbitals brings, so the crystal may be unstable against one.", "The values with spin–orbit coupling rest on a further run, with no atom moved. All the others leave it out.", "The hull is built from a list of measured and predicted phases of these elements, in the same method. Most of those were relaxed by a learned potential and then loosely by DFT, which in a few left the potential's cell as it was.", "In our tests the cohesive energies of 22 transition metals missed by 0.4 eV per atom on average, and a compound carries its elements' errors in proportion.", "The states at the Fermi level are averaged over about 0.1 eV.", "A label such as Ni1 counts that element's sites, in the structure's order.", "Our list of phases has no other structure of this formula, so none was compared."], "values": {"formation_energy_eV_per_atom": -0.519, "energy_above_hull_meV_per_atom": 45, "cohesive_energy_eV_per_atom": 3.74, "band_gap_eV": 0.0, "states_at_fermi_level_per_eV_per_atom": 0.42, "unenhanced_sommerfeld_coefficient_mJ_per_K2_per_mol_of_atoms": 0.98, "density_g_per_cm3": 6.68, "volume_Å3_per_atom": 20.05, "magnetic_order": "none", "formation_energy_with_spin_orbit_eV_per_atom": -0.516, "band_gap_with_spin_orbit_eV": 0.0, "states_at_fermi_level_with_spin_orbit_per_eV_per_atom": 0.42, "dimensions_of_bonding": 3, "is_polar": false, "nearest_neighbours_Å": {"Ni–Sb": 2.49, "Cu–Sb": 2.6, "Ca–Sb": 3.31}, "neighbours": {"Ca": "8 Sb (4 at 3.31 and 4 at 3.47 Å), 6 Ni (2 at 3.32 and 4 at 3.42 Å) and 2 Cu at 3.32 Å [1 more Sb at 3.86 Å]", "Ni1": "4 Sb at 2.60 Å, 4 Cu at 3.12 Å and 4 Ca at 3.32 Å", "Ni2": "5 Sb (1 at 2.49 and 4 at 2.55 Å) and 4 Ca at 3.42 Å", "Cu": "4 Sb at 2.60 Å, 4 Ni at 3.12 Å and 4 Ca at 3.32 Å", "Sb1 and Sb2": "4 Ni at 2.55 Å, 4 Sb at 3.12 Å and 4 Ca at 3.47 Å [distorted cuboctahedron]", "Sb3": "3 Ni (1 at 2.49 and 2 at 2.60 Å), 2 Cu at 2.60 Å and 4 Ca at 3.31 Å [1 more Ca at 3.86 Å]"}, "lowest_mixture_of_other_formulas": [{"formula": "NiSb", "space_group": "P6_3/mmc", "share_of_atoms": 0.45, "formation_energy_eV_per_atom": -0.255, "structure_is_from": "the Materials Project"}, {"formula": "CaCuSb", "space_group": "P6_3/mmc", "share_of_atoms": 0.3, "formation_energy_eV_per_atom": -0.791, "structure_is_from": "the Materials Project"}, {"formula": "Ca4Sb3", "space_group": "Pbam", "share_of_atoms": 0.175, "formation_energy_eV_per_atom": -1.208, "structure_is_by_analogy": true}, {"formula": "Ni", "share_of_atoms": 0.075}], "energy_above_that_mixture_meV_per_atom": 45}, "structure": {"cell": {"a": 4.411, "c": 10.308}, "sites": [["Ca", "2g", 0, 0.5, 0.2404], ["Ni", "1a", 0, 0, 0], ["Ni", "2g", 0, 0.5, 0.6243], ["Cu", "1b", 0.5, 0.5, 0], ["Sb", "1c", 0.5, 0.5, 0.5], ["Sb", "1d", 0, 0, 0.5], ["Sb", "2g", 0, 0.5, 0.8661]], "relaxed_in": "r²SCAN", "before_relaxation": {"source": "a calculated one from the Alexandria database", "space_group": "P-4m2", "cell": {"a": 4.459, "c": 10.342}, "sites": [["Ca", "2g", 0, 0.5, 0.2386], ["Ni", "1a", 0, 0, 0], ["Ni", "2g", 0, 0.5, 0.6247], ["Cu", "1b", 0.5, 0.5, 0], ["Sb", "1c", 0.5, 0.5, 0.5], ["Sb", "1d", 0, 0, 0.5], ["Sb", "2g", 0, 0.5, 0.8671]]}}, "notes_on_the_results": {"notes": ["The formation energy is relative to fcc Ca, ferromagnetic fcc Ni, fcc Cu and rhombohedral Sb.", "No lower state came from starting with parallel or opposed spins."]}, "run_times": {"relaxation_and_ground_state": ["The learned potential PET-OMat, first guess at the structure, which DFT may not use (10 atoms): 6 s on 4 vCPUs (Intel Xeon).", "r²SCAN single point, 9 runs (10 atoms): from 12 s (192 k-points, light settings) to 25 s (432 k-points) on 4 vCPUs (AMD EPYC), summing to 2.7 min.", "r²SCAN single point, 3 runs (20 atoms, spin-polarised, light settings): from 20 s (100 k-points) to 34 s (128 k-points) on 16 vCPUs (AMD EPYC), summing to 76 s.", "r²SCAN relaxation (10 atoms, 196 k-points, 4 steps): 16 s on 16 vCPUs (AMD EPYC).", "r²SCAN single point with band energies (10 atoms, 256 k-points, bands at 115 k-points): 17 s on 16 vCPUs (AMD EPYC).", "r²SCAN single point with density of states (10 atoms, 147 k-points, 1,176-point k-mesh for the density of states): 15 s on 16 vCPUs (AMD EPYC).", "r²SCAN+SOC single point with density of states (10 atoms, 147 k-points, 1,176-point k-mesh for the density of states): 44 s on 16 vCPUs (AMD EPYC).", "Together these used 56 vCPU-minutes."]}}